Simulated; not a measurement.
{"formula": "Bi10Mo3O24", "space_group": "C2", "property": "point defect", "of": {"defect": "interstitial O"}, "method": {"name": "HSE06 supercell at one k-point, with the atoms held where r²SCAN left them after a search in PBEsol, and corrected for its size", "program": "VASP 6.6.1, with our DFT code for the band gap and the permittivities, and pydefect 0.10.1 for the correction", "known_error": "This sort of defect wasn't checked systematically, but donors' levels deeper than 0.1 eV were 0.3 eV from measured ones on average, and anion vacancies' 0.5 eV."}, "notes": ["Charges from 0 to −2 were calculated, in a supercell of 74 atoms whose images lie 10.4 Å apart. There, at one mean-value k-point, away from Γ, VASP relaxed nine defect structures with PBEsol, and then, with r²SCAN, the best at each charge that the defect held. A relaxation stops, often at its first step in the second functional, once it is predicted to gain under 4 meV more in the first or 8 meV in the second, and that gain is counted. One that runs out of steps may have up to 50 meV left. The size correction (after Kumagai and Oba) uses a static permittivity of 24 to 39 by axis.", "Only its likeliest places were calculated, so a lower one may have been missed. Only the nearest neighbours are listed, so longer bonds may be left out.", "In such a compound of Bi and Mo, HSE06's gap may be too wide as well as too narrow, and the levels' depths err with it.", "The remaining notes are on the crystal's structure and ground state.", "With spin–orbit coupling a gap in r²SCAN is usually too narrow, so it needn't be nearer the real one than the gap without."], "caution": "Some of these results are doubtful; see the notes after them.", "values": {"host_band_gap_eV": 3.82, "stable_charges": [0, -2], "further_charges_may_be_stable": true, "transition_levels": [{"charges": "0/-2", "above_valence_band_eV": 1.17, "below_conduction_band_eV": 2.65}]}, "structure": {"cell": {"a": 23.734, "b": 5.658, "c": 8.729, "beta": 95.89}, "sites": [["Bi", "4c", 0.0367, 0.0003, 0.324], ["Bi", "4c", 0.0759, 0.5, 0.5907], ["Bi", "4c", 0.1483, 0.4789, 0.2475], ["Bi", "4c", 0.1929, 0.9182, 0.5458], ["Bi", "4c", 0.2397, 0.4764, 0.8126], ["Mo", "2a", 0, 0.5169, 0], ["Mo", "4c", 0.1265, 0.9575, 0.9251], ["O", "2b", 0, 0.2047, 0.5], ["O", "2b", 0, 0.7186, 0.5], ["O", "4c", 0.0102, 0.3472, 0.8353], ["O", "4c", 0.06, 0.6987, 0.0512], ["O", "4c", 0.0757, 0.892, 0.7666], ["O", "4c", 0.1029, 0.2669, 0.405], ["O", "4c", 0.1086, 0.1364, 0.0813], ["O", "4c", 0.1084, 0.7557, 0.4247], ["O", "4c", 0.171, 0.7153, 0.9892], ["O", "4c", 0.1757, 0.1386, 0.8372], ["O", "4c", 0.1757, 0.5725, 0.6438], ["O", "4c", 0.222, 0.7493, 0.3478], ["O", "4c", 0.2231, 0.2642, 0.313]], "relaxed_in": "r²SCAN", "starting_structure": "a calculated one from the Materials Project"}, "ground_state": {"method": "r²SCAN", "program": "our DFT code", "energy_above_hull_meV_per_atom": 0, "magnetic_order": "none"}, "notes_on_the_results": {"notes": ["VASP then ran HSE06 on four of the defect's structures and on the perfect cell, with the atoms held. Those are the states that were stable in r²SCAN or might become so, and the hybrid hasn't tested any other charge. The valence-band top is the perfect cell's highest level, moved by r²SCAN's step from its k-point to the true top, and the gap of 3.8 eV is HSE06's by our DFT code. These values leave out spin–orbit coupling, which narrows the ground state's gap by 0.12 eV.", "As the Fermi level rises through the gap, the defect's charge goes from 0 to −2. (0/−2) lies 1.17 eV above the valence-band top and 2.65 eV below the conduction-band bottom. It takes more than one electron at once (negative U), and there the charge −1 lies 0.36 eV higher. No positive state was found to be stable in the gap.", "Counting from the valence-band top, the study from r²SCAN's energies, in the same gap, has (0/−2) at 1.06 eV.", "At a charge of −2, it has 1 Mo at 2.18 Å, 3 Bi at 2.28 to 2.54 Å and 3 O at 2.51 to 2.66 Å. At a charge of 0, it has 1 O at 1.48 Å, and one O atom has moved 0.7 Å away from it.", "At a charge of 0, HSE06 leaves a force of 1.1 eV/Å, net of any in the perfect cell, on an atom, so that state might gain up to some tenths of an eV by relaxing.", "No run was made at a positive charge, since the search stops where PBEsol shows no level of the defect's own for more holes, so such a state isn't ruled out.", "The remaining notes are on the crystal's structure and ground state.", "The ground state's band edges weren't searched for again with spin–orbit coupling, so its gap with that may be too wide.", "Without spin–orbit coupling, a wide gap in r²SCAN of an oxide of Bi is typically within about 10% of the measured edge of absorption."]}, "run_times": {"this_property": ["Our DFT code, r²SCAN single point (37 atoms, 25 k-points): 18 s on 16 vCPUs (AMD EPYC).", "Our DFT code, HSE06 single point with band energies (37 atoms, 15 k-points, bands at 4 k-points): 6.4 min on 16 vCPUs (AMD EPYC).", "Our DFT code, r²SCAN single point with band energies (37 atoms, 36 k-points, bands at 4 k-points): 24 s on 16 vCPUs (AMD EPYC).", "Our DFT code, r²SCAN DFPT Γ-point phonons, permittivity and Born charges with their ground state (37 atoms, 25 k-points, further k-points of its own for the field's response): 4.8 min on 16 vCPUs (AMD EPYC).", "Our DFT code, r²SCAN DFPT Γ-point phonons with their ground state (37 atoms, 80 k-points): 26 min on 16 vCPUs (AMD EPYC).", "pydefect, finite-size charge corrections, 18 runs: 2 to 6 s each on 4 vCPUs (AMD EPYC), summing to 49 s.", "Its runs, timed or not, include those on the perfect crystal, and the semilocal search for the defect's structures."]}}